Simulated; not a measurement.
{"property": "binding of a point defect to a dislocation", "host": "GaAs", "host_structure": "zinc-blende", "dislocation": "90° Shockley partial", "burgers_vector": "1/6⟨112⟩, 2.31 Å long", "line": "⟨110⟩", "glide_plane": "{111}", "core": "As core", "form": "glide set, with the double-period reconstruction", "defect": "C in place of As", "series": ["Substitutes for As, and its vacancy, at the 90° Shockley partial (As core; double period) in GaAs, by defect", "C in place of As at the dislocations of GaAs, by dislocation"], "definition": "The defect's energy in the perfect crystal less that at its best place found at the core, each over the same cell without it, so that a positive value means attraction. The defect is defined by the atoms added and removed, and may take any shape. The main value has the Fermi level at the middle of each method's own gap, and on each side the charge that HSE06 makes stable there, among those found. The cores' own bands keep their filling.", "cell": "A periodic cell of 576 atoms, 16.0 Å long along the line, has two straight dislocations of opposite sign, joined by a ribbon of intrinsic stacking fault. Each lies 20 Å from the nearest other, and the cell was strained to cancel its mean stress, except along the line. The two cores are chemically unlike, and can carry opposite charges, which shifts each one's electrostatic potential. One dislocation takes the defect.", "method": "Plane-wave PAW DFT in our DFT code, at 0 K, with no vibrations or spin–orbit coupling. Every run has a cutoff of 330 eV (the middle of its fade, and below the program's default for many elements), with our DFT code's larger frozen core for As, and Gaussian smearing of 0.01 eV. r²SCAN relaxed the structures, at its own lattice. The values in HSE06 and a dielectric-dependent r²SCAN hybrid (8.6% exact exchange, which is 1/ε∞ in r²SCAN) are single points on those. Each supercell's energy follows our DFT code's search for lower electronic states, magnetic ones included. The reference is a perfect supercell of 576 atoms with the same length along the line. Forces are under 0.02 eV/Å, at the k-point (¼, ¼, ¼). Charged cells have Kumagai and Oba's correction, with r²SCAN's static permittivity (a mean of 13.7), and the two cells are aligned by the potential at the atoms farthest from the cores. A charge counts only where our own test finds its carriers bound to the defect, and not spread through the cell or along a core. A carrier that only a hybrid's own relaxation would trap is missed.", "search": "At the core the learned potential PET-MAD made 64 relaxations, from unlike sites and from random leaps. At each charge of the main search another learned potential relaxed 44 starts. DFT relaxed 13 structures: the lowest of those and some sites picked for their strain or bonding, and at other charges its own lowest and some with a bond opened. The perfect crystal was searched likewise, with 3 in DFT.", "known_errors": "This kind of calculation missed its small check against measurements. In Si, r²SCAN binds neutral O 44% and neutral B 90% more strongly than measured, and neutral Au 53% more weakly, though measurements average over sites. A weaker check of sites, mostly against images of nitride alloys, passed with 9 of 10: in eight cases in GaN, AlN and diamond (four from one experiment) r²SCAN puts the solute on the observed side of the core, as its size alone would, and in GaN it picks the dislocation that gathers more Al, but not the one that gathers more Mg. Binding energies in other hosts, and the charge levels, are unchecked. In 15 repeats, a cell with 1.8 times the atoms changed r²SCAN's binding by 0.025 eV (3%) on average, and by up to 0.08 eV (20%) for a charged dopant in GaAs. In 5, a longer line changed it by 0.016 eV (1%) on average. In 29 random cases, two searches from different seeds, one twice as wide and neither with exchanges of atoms, gave main values within 0.05 eV in 25. For a vacancy and an interstitial in SiC they differed by 0.6 and 0.7 eV (19 and 66%). In 6 cases the energy at some charge differed by over 0.1 eV, so the other charges and the levels are less sure. On 67 bindings in 14 semiconductors, r²SCAN in VASP differed by 0.024 eV (2%) on average, and at most by 0.18 eV (43%), for Cu in InP. That leaves out five in which VASP ended in another spin state, and those in which it gave no value. In 58 tests of r²SCAN, PBEsol and RPBE on small cells, these settings gave forces within 0.5% of those at 600 eV with the default cores.", "doubts": ["A charged defect's binding here includes the electrostatic potential of a charged line, which depends on the distance to the other core, and in a real crystal on its screening."], "charge": {"at_the_core": -1, "in_the_perfect_crystal": -1}, "binding_energy_eV": {"r²SCAN": 0.84, "HSE06": 0.86, "dielectric-dependent r²SCAN hybrid": 0.87}, "agreement": "All find attraction. They span 0.03 eV, or 4% of their mean size.", "by_charge": {"+1": {"r²SCAN at the core": "leaves holes in a band", "r²SCAN in the perfect crystal": "leaves holes in a band"}, "0": {"r²SCAN at the core": "leaves holes in a band", "r²SCAN in the perfect crystal": "leaves holes in a band"}, "−1": {"r²SCAN at the core": "4 Ga at 1.99–2.02 Å, 0.0 μB", "r²SCAN in the perfect crystal": "4 Ga at 2.04 Å, 0.0 μB", "binding_eV": {"r²SCAN": 0.84, "HSE06": 0.86}}}, "charge_levels": {"about": "Transitions between the charges that count, in eV above the perfect crystal's valence edge, so with no shallow, hydrogen-like ones. HSE06 has only the charges that r²SCAN makes stable in or near its gap, at the core or in the crystal. The core's are given only within the window in which the clean core stays neutral, as judged by the clean array's bands and by opening a bond to trap two carriers. Here it's narrowed by a deeper trap, which separate runs found by relaxing a guest's charged form without the guest.", "r²SCAN": {"crystal's_gap": 0.96, "in_the_perfect_crystal": "none found", "window": [0.2, 0.51], "at_the_core": "none found", "binding_eV_with_the_Fermi_level_at_the_window's_ends": [0.84, 0.84]}, "HSE06": {"crystal's_gap": 1.36, "in_the_perfect_crystal": "none found", "window": [0.25, 0.78], "at_the_core": "none found", "binding_eV_with_the_Fermi_level_at_the_window's_ends": [0.86, 0.86]}}, "by_place": {"about": "r²SCAN's binding at each unlike place that it relaxed, with the charge −1 there and in the perfect crystal.", "columns": ["x from the core's middle (Å)", "y", "the clean site's volume (% over the crystal's)", "nearest atoms", "binding (eV)"], "rows": [[-2.1, -3.8, -6.0, "4 Ga at 1.99–2.02 Å", 0.84], [1.3, -3.8, -5.2, "4 Ga at 2.00–2.03 Å", 0.72], [1.3, -3.8, -4.6, "4 Ga at 2.01–2.04 Å", 0.59], [0.9, -0.6, 1.9, "3 Ga + 1 As at 2.02–2.11 Å", 0.05], [-9.1, 9.5, 0.2, "4 Ga at 2.04 Å", -0.01, "between the dislocations"], [0.4, 2.9, 6.9, "4 Ga at 2.06–2.10 Å", -0.19]]}, "structures_in_r²SCAN": {"about": "Of the main states. Atoms are given in Å from the guest, with z along the line, and at the core y normal to {111}. The crystal's nearest neighbours are 2.45 Å apart. A Löwdin charge depends on its basis, and suits only a comparison of the two places.", "clean_core": {"period_ang": 8.02, "in_8.02_ang_of_line": {"rings_of_3_4_5_or_7_atoms": {"5": 4, "7": 8}, "atoms_without_their_four_usual_neighbours": {"As bonded to 1 As and 3 Ga": 4}}, "shortest_and_longest_bonds_ang": {"Ga–As": [2.39, 2.58], "As–As": [2.51, 2.51]}, "least_and_greatest_bond_angle_deg": [94, 133]}, "at_the_core": {"ang_from_the_core's_middle": 4.3, "side": "the extra half-plane's (compressed)", "clean_site's_Voronoi_volume_percent_over_the_crystal's": -6.0, "clean_site's_neighbours": {"Ga": 4}, "electron's_potential_energy_at_the_clean_site_over_the_far_atoms'_eV": -0.07, "nearest_atoms": "4 Ga at 1.99–2.02 Å", "ang_off_its_site": 0.05, "host_atoms_that_moved_over_0.3_bonds": 0, "Lowdin_charge_e": -0.78, "moment_added_to_the_cell_muB": 0.0, "charge_correction_eV": 0.04, "atoms": ["C 0.00 0.00 0.00", "Ga 1.86 0.68 0.18", "Ga -0.92 0.70 1.64", "Ga -0.02 -2.01 -0.02", "Ga -0.84 0.76 -1.67", "As 1.64 3.17 0.73", "As -0.65 3.18 1.70", "As 3.30 0.01 -1.76", "As -3.22 0.16 -1.99", "As 1.08 -3.09 1.94", "As -3.28 0.12 1.94", "As -2.24 -3.08 -0.02", "As 1.08 -3.11 -1.96", "As 3.30 0.03 2.07", "As 0.05 0.15 3.91", "As 0.05 0.15 -3.92", "As -0.66 3.29 -2.04"]}, "in_the_perfect_crystal": {"nearest_atoms": "4 Ga at 2.04 Å", "ang_off_its_site": 0.0, "host_atoms_that_moved_over_0.3_bonds": 0, "Lowdin_charge_e": -0.75, "moment_added_to_the_cell_muB": 0.0, "charge_correction_eV": 0.04, "atoms": ["C 0.00 0.00 0.00", "Ga 1.92 0.68 0.00", "Ga 0.00 -2.04 0.00", "Ga -0.96 0.68 1.67", "Ga -0.96 0.68 -1.67", "As 1.12 -3.19 1.94", "As 1.12 -3.19 -1.95", "As -2.24 -3.19 0.00", "As 3.38 0.01 1.94", "As -3.37 0.01 1.96", "As -1.13 3.18 1.96", "As 3.38 0.01 -1.94", "As 2.26 3.18 0.00", "As -3.37 0.01 -1.96", "As -1.13 3.18 -1.96", "As -0.01 0.01 3.91", "As -0.01 0.01 -3.92"]}}, "run_times": ["r²SCAN relaxation of the host alone in the dipole's cell, with a search for lower electronic states, in our DFT code (576 atoms): 49 s on one H100.", "a search of a defect's sites and shapes, with the learned potential PET-MAD, 2 runs (576 atoms): 131 to 204 s each on 16 vCPUs (AMD EPYC).", "r²SCAN relaxation of the defect in the dipole's cell, with a search for lower electronic states, in our DFT code, 7 runs (576 atoms): 43 to 74 s each on one H200.", "r²SCAN relaxation of the defect in the dipole's cell, with a search for lower electronic states, in our DFT code, 6 runs (576 atoms): 47 to 81 s each on one H100.", "relaxations with a learned potential, and not DFT, 6 runs (576 atoms): 4 to 17 s each on one shared H100.", "HSE06 single point of the defect in the dipole's cell, with a search for lower electronic states, in our DFT code (576 atoms): 97 s on one H200.", "HSE06 single point of the host alone in the dipole's cell, with a search for lower electronic states, in our DFT code (576 atoms): 87 s on one H200.", "r²SCAN relaxation of carriers that the clean core traps, in the dipole's cell, with a search for lower electronic states, in our DFT code, 2 runs (576 atoms): 57 to 72 s each on one H200.", "HSE06 single point of carriers that the clean core traps, in the dipole's cell, with a search for lower electronic states, in our DFT code (576 atoms): 92 s on one H200.", "dielectric-dependent r²SCAN hybrid single point of the defect in the dipole's cell, with a search for lower electronic states, in our DFT code (576 atoms): 131 s on one H100.", "dielectric-dependent r²SCAN hybrid single point of the host alone in the dipole's cell, with a search for lower electronic states, in our DFT code (576 atoms): 120 s on one H200.", "r²SCAN relaxation of the host alone in the perfect supercell, with a search for lower electronic states, in our DFT code (576 atoms): 41 s on one H100.", "r²SCAN relaxation of the defect in the perfect supercell, with a search for lower electronic states, in our DFT code, 3 runs (576 atoms): 49 to 56 s each on one H200.", "HSE06 single point of the defect in the perfect supercell, with a search for lower electronic states, in our DFT code (576 atoms): 93 s on one H200.", "HSE06 single point of the host alone in the perfect supercell, with a search for lower electronic states, in our DFT code (576 atoms): 87 s on one H200.", "dielectric-dependent r²SCAN hybrid single point of the defect in the perfect supercell, with a search for lower electronic states, in our DFT code (576 atoms): 117 s on one H200.", "dielectric-dependent r²SCAN hybrid single point of the host alone in the perfect supercell, with a search for lower electronic states, in our DFT code (576 atoms): 114 s on one H200."]}